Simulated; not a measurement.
{"subject": "Diffusion of one Sb adatom on TiN(111), with a full layer of O in the places of the next N", "series": ["Adatoms on TiN(111), with a full layer of O in the places of the next N, in which the adatom changes"], "substrate": "The cell has Ti₄₈N₃₆O₂₄ and one adatom, in 10.35 × 10.35 Å at 120°, and is 24.7 Å high. The slab was cut from the bulk crystal, with 7 atomic layers, of which 4 are Ti. The lowest 3 are held at the bulk's places. A held layer of O covers its back. Its lattice constants are r²SCAN+rVV10's. The full, ordered layer is an idealised ending. The clean slab was relaxed in each semilocal method, also from one random shake, which found nothing lower by over 0.02 eV.", "method": {"r²SCAN+rVV10": "Plane-wave PAW in the DFT code, with a cutoff of 570 eV (the middle of a smooth one), 3 × 3 k-points centred on Γ, Gaussian smearing of 0.15 eV extrapolated to zero, and a dipole correction. Spin is collinear, with a free moment. Each site and saddle is converged to 0.03 eV/Å on DFT's own forces, and each saddle's DFT curvature along its path is negative or nearly zero, unless a doubt says otherwise. Forces had an SCF tolerance of 1e-6 eV an atom, which is looser than the default. Each energy had the default, and the program's search for lower electronic states.", "rev-vdW-DF2": "Converged in the same way in the same cell, with a cutoff of 510 eV. Its points began at r²SCAN+rVV10's, and it had no search of its own for other sites or paths.", "RPBE": "Converged in the same way in the same cell, with a cutoff of 510 eV. Its points began at r²SCAN+rVV10's, and it had no search of its own for other sites or paths.", "search": "The learned potential PET-MAD-S v1.6.0 and then PET-OMAD-S v1.0.0, corrected to this case's 28 r²SCAN+rVV10 points, proposed the structures. From 6 unlike places it found 5 sites and traced 6 paths between sites. Exchange with the surface's atoms isn't covered. Every energy here is DFT's, but which sites a saddle joins, and the stability of each point in other directions, rest on that corrected potential.", "left_out": "The energies have no zero-point or thermal part, and no spin–orbit coupling. The cell is neutral, and the surface has no defects but those named."}, "known_errors": ["Against 87 measured barriers on flat faces, mostly of metals, r²SCAN+rVV10's median error is 26% (0.08 eV), more often too high than too low, which misses our mark of 20%. Between cases that share an adatom or a substrate and differ by over 0.1 eV, it has the right order in 169 of 186 pairs, with a mean error of 47% of the mean difference. The measurements have errors too, and those of different laboratories sometimes differ severalfold. Only 9 of them aren't on metals (Ge(001), Si(001), TiO2(110), graphene), and there the median error is 31% (0.09 eV), or 26% in PBEsol.", "Against 26 measured adsorption energies of metal atoms, nearly all on metals, r²SCAN+rVV10's median error is 26% (0.53 eV; always guessing the measured median gives 15%), and it binds too strongly in 21. That misses our mark of 10%.", "A harder search from other starts, begun on another potential, was made for 19 random cases of this sort (4 slower ones, on the less symmetric faces above all, had not ended, and may do worse). It changed 1 of 18 barriers by over 0.03 eV (+0.12 eV), and 3 more had a value in only one of the searches. Rearranged structures are only met by chance, and it met one over 0.1 eV below the usual search's lowest in 4 of those cases. In one its lowest site was 0.1 eV (3%) lower.", "Thicker or wider slabs of this sort weren't tried with an adatom."], "meanings": "An adsorption energy is from the clean slab and the free atom, and is negative where the atom binds. A barrier for hopping is the highest saddle on the lowest route that was found from the adatom's lowest site to a copy of it, less that site's energy. A structure counts as rearranged, and not as a site, if an atom of the slab has left its place, or if the adatom lies over 2 Å below where it would touch the slab from above (by covalent radii).", "energies_eV": {"barrier for hopping, in the easiest direction": {"r²SCAN+rVV10": 0.31, "rev-vdW-DF2": 0.215, "RPBE": 0.245}, "adsorption energy": {"r²SCAN+rVV10": -0.641, "rev-vdW-DF2": -1.036, "RPBE": -0.228}}, "agreement_between_methods": ["The barrier for hopping spans 0.095 eV among these 3 methods, or 37% of their mean size.", "The adsorption energy spans 0.808 eV among these 3 methods, or 127% of their mean size.", "They agree on the sign of each energy that more than one of them gives."], "rates_per_second": {"about": "At 25, 100, 250 and 400 °C, for crossing one copy of that saddle from the site that its barrier counts from, by transition-state theory with no tunnelling or recrossing. Every method takes r²SCAN+rVV10's prefactors, which treat the adatom alone, on a held slab, as a quantum harmonic oscillator. The prefactors haven't been checked against measurements, and an error of 0.1 eV in a barrier changes a rate 49-fold at 25 °C and 5.6-fold at 400 °C.", "hopping, in the easiest direction": {"prefactor": "2.1e12, 2.1e12, 2.1e12, 2.1e12 (from vibrations of 1.9, 4.2 and 6.1 THz at the site, and 4.4 and 5.3 THz across the saddle)", "r²SCAN+rVV10": "1.2e7, 1.4e8, 2.1e9, 9.9e9", "rev-vdW-DF2": "4.8e8, 2.6e9, 1.8e10, 5.1e10", "RPBE": "1.5e8, 1.0e9, 9.0e9, 3.0e10", "fastest_over_slowest": "40, 19, 8.2, 5.1"}}, "routes_in_r²SCAN+rVV10": {"barrier for hopping, in the easiest direction": "Routes of this height span the whole plane. On the corrected potential one of them has 4 moves, of 0.9, 0.9, 0.9 and 0.9 Å, and advances by (2.6, -1.5) Å."}, "sites_and_saddles_in_r²SCAN+rVV10": {"lowest site": {"nearest_neighbours_A": "2 O at 2.05, 1 Ti at 2.98, 1 O at 3.08, 1 O at 3.09, 2 Ti at 3.56", "height_over_the_clean_slab's_outermost_atom_A": 1.71, "most_displaced_atom_of_the_slab": "O, by 0.23 Å", "adatom's_Bader_charge_e": 1.31, "adatom's_Hirshfeld_moment_muB": 0.77, "cell's_moment_muB": 0.91, "change_in_the_work_function_eV": -1.31, "atoms_around_the_adatom_A": "Sb 0.00 0.00 0.00; O -0.02 1.37 -1.53; O -0.02 -1.37 -1.53; Ti 0.91 0.00 -2.84; O -2.57 0.00 -1.69; O 2.57 0.00 -1.71; Ti -1.76 1.51 -2.71; Ti -1.76 -1.51 -2.71; N -0.87 0.00 -3.90; Ti 0.87 3.02 -2.66; Ti 0.87 -3.02 -2.66"}, "saddle of the hop": {"energy_over_the_lowest_site_eV": 0.31, "nearest_neighbours_A": "2 O at 2.03, 1 O at 2.25, 1 Ti at 3.09, 2 Ti at 3.22", "height_over_the_clean_slab's_outermost_atom_A": 1.56, "most_displaced_atom_of_the_slab": "O, by 0.24 Å", "adatom's_Bader_charge_e": 1.62, "adatom's_Hirshfeld_moment_muB": 0.4, "cell's_moment_muB": 0.69, "change_in_the_work_function_eV": -1.36, "adatom's_rough_share_of_the_motion_along_the_path": 0.54, "atoms_around_the_adatom_A": "Sb 0.00 0.00 0.00; O 0.89 -1.21 -1.37; O -1.49 0.16 -1.37; O 0.87 1.51 -1.43; Ti -0.80 -1.39 -2.64; Ti 1.87 0.17 -2.62; Ti -0.78 1.71 -2.62; O -1.63 -2.82 -1.54; N 0.09 0.15 -3.76; O 3.53 0.16 -1.54; O -1.63 3.14 -1.54"}, "other site 1": {"energy_over_the_lowest_site_eV": 0.144, "nearest_neighbours_A": "3 O at 2.03, 1 Ti at 2.74", "height_over_the_clean_slab's_outermost_atom_A": 1.49, "most_displaced_atom_of_the_slab": "Ti, by 0.32 Å", "adatom's_Bader_charge_e": 1.82, "adatom's_Hirshfeld_moment_muB": 0.0, "change_in_the_work_function_eV": -1.62, "atoms_around_the_adatom_A": "Sb 0.00 0.00 0.00; O -0.78 -1.35 -1.30; O 1.56 0.00 -1.30; O -0.78 1.35 -1.30; Ti 0.00 0.00 -2.74; O 1.71 -2.97 -1.45; O 1.71 2.97 -1.45; O -3.43 0.00 -1.45; Ti 0.00 -3.02 -2.44; Ti 2.62 -1.52 -2.44; Ti -2.62 1.51 -2.44; Ti 2.62 1.52 -2.44; Ti 0.00 3.02 -2.43; Ti -2.62 -1.51 -2.44; N 0.88 -1.52 -3.69; N 0.88 1.52 -3.69; N -1.76 0.00 -3.69"}}, "clean_surface": {"work_function_eV": {"r²SCAN+rVV10": 5.64, "rev-vdW-DF2": 5.91, "RPBE": 5.61}, "top_layer's_d_band_centre_from_the_Fermi_level_eV": {"r²SCAN+rVV10": {"Ti": 0.68}}}, "free_atom": {"moment_muB": {"r²SCAN+rVV10": 3.0, "rev-vdW-DF2": 3.0, "RPBE": 3.0}}, "run_times": ["r²SCAN+rVV10 relaxation of a clean slab (108 atoms): 578 s on 16 vCPUs (AMD EPYC).", "search for sites and paths on the learned potential PET-MAD-S v1.6.0 (109 atoms): 109 s on 8 vCPUs (Intel Xeon).", "r²SCAN+rVV10 single points that steer the search in the DFT code, 3 runs (109 atoms): 122 to 346 s each on 16 vCPUs (AMD EPYC, AMD EPYC 9755, Intel Xeon).", "search for sites and paths on the learned potential PET-OMAD-S v1.0.0, corrected to the DFT points so far, 4 runs (109 atoms): 146 to 378 s each on 8 vCPUs (AMD EPYC, Intel Xeon).", "r²SCAN+rVV10 points that settle a minimum, and its search for lower states, in the DFT code, 2 runs (109 atoms): 856 to 2,643 s each on 16 vCPUs (AMD EPYC, Intel Xeon).", "r²SCAN+rVV10 points that settle a saddle, and its search for lower states, in the DFT code, 2 runs (109 atoms): 2,368 to 3,199 s each on 16 vCPUs (AMD EPYC, Intel Xeon).", "r²SCAN+rVV10 single point of a clean slab, with the search for lower states, in the DFT code (108 atoms): 621 s on 16 vCPUs (AMD EPYC).", "r²SCAN+rVV10 states of a free atom in the DFT code (1 atoms): 58 s on 8 vCPUs (AMD EPYC).", "r²SCAN+rVV10 single points for the adatom's vibrations in the DFT code, 2 runs (109 atoms): 1,085 to 1,814 s each on 16 vCPUs (Intel Xeon 6975P-C, Intel Xeon Platinum 8488C).", "rev-vdW-DF2 relaxation of a clean slab, 2 runs (108 atoms): 31 to 286 s each on 16 vCPUs (AMD EPYC).", "rev-vdW-DF2 single point of a clean slab, with the search for lower states, in the DFT code (108 atoms): 261 s on 16 vCPUs (AMD EPYC).", "rev-vdW-DF2 states of a free atom in the DFT code (1 atoms): 109 s on 8 vCPUs (Intel Xeon).", "rev-vdW-DF2 points that settle a saddle, and its search for lower states, in the DFT code, 2 runs (109 atoms): 870 to 1,130 s each on 16 vCPUs (AMD EPYC).", "rev-vdW-DF2 points that settle a minimum, and its search for lower states, in the DFT code, 2 runs (109 atoms): 367 to 392 s each on 16 vCPUs (AMD EPYC).", "RPBE relaxation of a clean slab, 2 runs (108 atoms): 24 to 261 s each on 16 vCPUs (AMD EPYC).", "RPBE single point of a clean slab, with the search for lower states, in the DFT code (108 atoms): 226 s on 16 vCPUs (AMD EPYC).", "RPBE states of a free atom in the DFT code (1 atoms): 24 s on 8 vCPUs (Intel Xeon).", "RPBE points that settle a saddle, and its search for lower states, in the DFT code, 2 runs (109 atoms): 676 to 1,577 s each on 16 vCPUs (AMD EPYC, Intel Xeon).", "RPBE points that settle a minimum, and its search for lower states, in the DFT code, 2 runs (109 atoms): 285 to 315 s each on 16 vCPUs (AMD EPYC)."]}